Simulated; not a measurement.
{"formula": "BaRhIn3", "space_group": "Cmmm", "property": "orbital make-up of the electronic states", "method": {"name": "r²SCAN, with Löwdin's projections of the states", "program": "our DFT code", "known_error": "In our tests on 61 crystals, our DFT code and VASP agreed within 0.05 eV on a centre and 1 point on a share nine times in ten, but another choice of orbitals often changes a share by 10 to 60% of itself, and typically moves a centre by 0.1 eV, or by 0.3 for an early metal's d and 0.7 for a metal's p."}, "notes": ["Our DFT code projects the states on free atoms' orbitals, made orthogonal by Löwdin's method, and our own script averages over energy, so counts and shares are approximate.", "A shell's centre is the mean energy of the middle 80% of its filled states, over all its element's atoms, and its marks are the means around their 10% and 90% points. Its count includes its share of the bonds, so a formally empty shell has one too.", "Energies are from the Fermi level, and states are counted down to −12 eV, or −17 for Ba 5p, In 5s and In 5p. A shell may have gaps between its marks, so its centre is a mean and needn't be a level. Weight in a distant band can pull a mark far out, and the centre too.", "Densities of states are of both spins, and are converged to about 5%, except beside narrow peaks and in dips. Those at the Fermi level are averaged over about 0.1 eV, so beside a steep edge they take in its tail.", "The rest of the states lies in shells that aren't named, such as most elements' outer s, or in no orbital, as between the atoms. Most metals' empty p shells aren't projected on, so their neighbours' counts and shares take in part of that weight.", "The empty d shell of Ba is projected on for the shares, and not for the counts.", "The d shell of Ba is wide enough to take in part of the neighbours' states, so its weight at the Fermi level can be too high.", "These states are calculated without spin–orbit coupling, which would split Ba 5p and In 5p."], "structure": {"cell": {"a": 8.55, "b": 13.949, "c": 4.365}, "sites": [["Ba", "4i", 0, 0.2817, 0], ["Rh", "4g", 0.3055, 0, 0], ["In", "2a", 0, 0, 0], ["In", "2c", 0.5, 0, 0.5], ["In", "8q", 0.1926, 0.1154, 0.5]], "relaxed_in": "r²SCAN", "starting_structure": "a calculated one from the Alexandria database"}, "values": {"filled_shells": {"Ba 5p": {"electrons_per_atom": 5.9, "centre_eV": -13.81, "lower_mark_eV": -14.1, "upper_mark_eV": -13.4}, "Rh 4d": {"electrons_per_atom": 8.5, "centre_eV": -2.12, "lower_mark_eV": -3.6, "upper_mark_eV": -1.0}, "In 5s": {"electrons_per_atom": 1.2, "centre_eV": -5.4, "lower_mark_eV": -8.2, "upper_mark_eV": -2.1}, "In 5p": {"electrons_per_atom": 2.2, "centre_eV": -2.71, "lower_mark_eV": -7.5, "upper_mark_eV": -0.4}}, "states_at_the_fermi_level_per_eV_per_atom": 0.43, "mean_states_per_eV_per_atom_in_ranges_from_the_fermi_level": {"−1.5 to 0 eV": 0.64, "−0.3 to 0 eV": 0.51, "0 to 0.3 eV": 0.42, "0 to 1.5 eV": 0.45}, "shares_at_the_fermi_level_percent": {"In 5p": 48, "Rh 4d": 24, "Ba 5d": 17, "In 5s": 6, "the rest": 5}, "states_at_the_fermi_level_per_eV_per_atom_of_its_element": {"Ba 5d": 0.36, "Rh 4d": 0.52, "In 5s": 0.043, "In 5p": 0.35}}, "ground_state": {"method": "r²SCAN", "program": "our DFT code", "energy_above_hull_meV_per_atom": 56, "magnetic_order": "none"}, "notes_on_the_results": {"notes": ["Within 1.5 eV of the Fermi level the density of states, per eV and atom and averaged over about 0.1 eV, is highest (1.12) at −1.45 eV. Within 1.5 eV of the Fermi level it is lowest (0.39) at +0.35 eV."]}, "run_times": {"this_property": ["Our DFT code, r²SCAN single point with density of states, 2 runs (10 atoms, 200 k-points, 1,215-point k-mesh for the density of states): 25 to 26 s each on 16 vCPUs (AMD EPYC).", "Of these, the runs added for the analysis of the shells (methods run: r²SCAN) used 6.7 vCPU-minutes.", "Of these, the runs added for the analysis of the Fermi level (methods run: r²SCAN) used 6.9 vCPU-minutes.", "A calculation may also rest on runs that weren't added for it."]}}